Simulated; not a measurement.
{"formula": "Mg3Ni2Sn2", "space_group": "R-3m", "property": "optical response and colour of a metal", "method": {"name": "r²SCAN", "program": "dft", "known_error": "In our tests on 21 metals, its reflectance near 633 nm missed the measured one by 4 percentage points in the median, but by 19 to 28 in copper, TiN and AuAl₂, and in an earlier test by 38 in VN."}, "notes": ["The spectrum is that of independent particles, without local fields or spin–orbit coupling. The free electrons' damping isn't calculated, but taken as 0.1 eV. The transitions between bands are smeared by 0.1 eV, and their lifetimes, which would smooth peaks and dips, are left out.", "A reflectance is a flat surface's at normal incidence, and the colour is that of its mirror reflection in daylight. They and ε are means over polarisations. The film is free-standing and has that mean ε, and the sunlight is AM1.5G. The sphere is far smaller than the wavelength, and a value for a range is a mean over photon energy.", "The lowest plasmon is taken as the first energy at which ε₁ rises through zero with an ε₂ under 2, or under 5 if that zero is sharp. The strongest peak of energy loss can lie far higher. Over 8 eV ε₁ often grazes zero, so the plasmon can be many eV wide, and another zero could have counted. Its energy hasn't been tested against measurement."], "structure": {"cell": {"a": 4.462, "c": 21.577}, "sites": [["Mg", "3a", 0, 0, 0], ["Mg", "6c", 0, 0, 0.1351], ["Ni", "6c", 0, 0, 0.2609], ["Sn", "6c", 0, 0, 0.4001]], "relaxed_in": "r²SCAN", "starting_structure": "a calculated one from the Alexandria database"}, "values": {"unscreened_plasma_energy_of_free_electrons_eV": 5.32, "least_unscreened_plasma_energy_over_polarisations_eV": 4.75, "polarisation_of_plasmon_and_onset": "across c", "lowest_plasmon_eV": 13.94, "interband_onset_eV": null, "reflectance_percent": {"450 nm": 52, "550 nm": 56, "633 nm": 55, "650 nm": 56}, "permittivity_at_633_nm": {"ε1": 0.28, "ε2": 21}, "interband_ε2": {"0.5 eV": 47, "0.75 eV": 16, "1 eV": 9.1, "1.25 eV": 13, "1.5 eV": 22, "2 eV": 20, "3 eV": 15, "5 eV": 7.0}, "colour_CIELAB": {"L*": 79, "a*": -2, "b*": 3, "C*": 4}, "sunlight_absorbed_by_an_opaque_piece_percent": 42, "daylight_through_a_10_nm_film_percent": 21, "width_of_hyperbolic_range_eV": 0.0, "absorption_of_a_small_sphere_in_water_um2_per_um3": {"400 to 700 nm": 14, "700 to 1350 nm": 6.5}, "mean_interband_ε2_from_800_to_2500_nm": 18}, "ground_state": {"method": "r²SCAN", "program": "dft", "energy_above_hull_meV_per_atom": 70, "magnetic_order": "none"}, "notes_on_the_results": {"notes": ["The free electrons' plasma energy is 5.32 eV (5.6 across c and 4.8 along c). The plasmon is given for light polarised across c, where the crystal conducts best. That polarisation's ε₁ first rises through zero at 1.27 eV, but with an ε₂ of 11 that is too damped to count as a plasmon. The lowest zero that is sharp, or has little loss, is the plasmon at 13.94 eV.", "Up to 8 eV, the mean ε₂ of the transitions between bands has a local peak of 26 at 1.7 eV. For light polarised across c, the ε₂ of the transitions between bands is already over 1 at 0.3 eV, the lowest energy that is looked at, so no onset is given. A clear window, in which it stays under 1 just above the plasmon, is looked for only where the plasmon lies under 5 eV.", "At 633 nm, by axis, ε is 2.4 + 22i across c and −3.9 + 18i along c. Depending on the polarisation, it reflects 54% across c and 57% along c, a contrast of 3 points.", "Between 0.5 and 5 eV, a small sphere of it in water absorbs with its most prominent peak at 1.22 eV, where its cross-section for each volume is 9.8 μm² per μm³ and ε is −2.8 + 10i for the polarisation that absorbs most. By 5 eV that cross-section has risen further, to 74. The sphere's plasmon needs ε₁ near −3.5 and a small ε₂.", "From 1.59 eV to 2.24 eV, ε₁ is negative for one polarisation and positive for another, and that is the widest of several such stretches. But to count as hyperbolic it has to be larger in size than ε₂ in both, and no such range is 0.05 eV wide. Within that stretch it comes nearest at 1.74 eV, where ε is 4.6 + 26i across c and −4.5 + 25i along c."]}, "run_times": {"this_property": ["r²SCAN single point with independent-particle optics (7 atoms, 500 k-points, 95 bands, k·p interpolation between the k-points): 65 s on 4 vCPUs (AMD EPYC)."]}}